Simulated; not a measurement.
{"formula": "FrTl5Br6", "space_group": "C2/m", "property": "spin–orbit splittings at the band edges", "method": {"name": "r²SCAN with spin–orbit coupling", "program": "dft", "known_error": "In our tests on 11 semiconductors with no atom heavier than tellurium, r²SCAN's split-off energies were typically 5% under the measured ones (in Carrier and Wei, arXiv:cond-mat/0403409), while its gaps are usually too narrow, and its spin splittings have had only one test against measurement (Sakano et al., arXiv:1205.3005)."}, "notes": ["The bands, and so the gap, were made self-consistent with spin–orbit coupling, with no atom moved.", "The crystal has an inversion, which with time reversal keeps every level twofold, so no band's spins are split.", "Coordinates of k are in the reciprocal axes of the conventional cell.", "The remaining notes are on the crystal's structure and ground state.", "Nearly all the compounds of Fr from which the hull is built are copies of like elements' compounds, so a missing competing phase is likelier than usual.", "Without spin–orbit coupling, the gap in r²SCAN+rVV10 of a halide of Tl or Pb is typically about 10% too narrow.", "With spin–orbit coupling a gap in r²SCAN+rVV10 is usually too narrow, so it needn't be nearer the real one than the gap without."], "values": {"r²SCAN_gap_without_the_coupling_eV": 2.96, "r²SCAN_gap_with_the_coupling_eV": 2.68, "valence_top_at": "Γ", "conduction_bottom_at": "zone-boundary point k = (0, 1, 0)", "valence_spin_splitting_meV": 0, "valence_spin_splitting_coefficient_α_eV_Å": 0, "conduction_spin_splitting_meV": 0, "conduction_spin_splitting_coefficient_α_eV_Å": 0}, "structure": {"cell": {"a": 8.307, "b": 14.021, "c": 8.245, "beta": 108.78}, "sites": [["Fr", "2a", 0, 0, 0], ["Tl", "2d", 0, 0.5, 0.5], ["Tl", "4g", 0, 0.3294, 0], ["Tl", "4h", 0, 0.1581, 0.5], ["Br", "4i", 0.2806, 0, 0.7582], ["Br", "8j", 0.2313, 0.3222, 0.7317]], "relaxed_in": "r²SCAN+rVV10", "starting_structure": "a guess, made by putting other elements into another crystal's structure, with its cell estimated from like compounds, by learned potentials and a fit to DFT's volumes"}, "ground_state": {"method": "r²SCAN+rVV10", "program": "dft", "energy_above_hull_meV_per_atom": 45, "magnetic_order": "none"}, "notes_on_the_results": {"notes": ["Without the coupling, neither edge is a threefold level that lies clear of the other bands, so no split-off energy is given."]}, "run_times": {"this_property": ["r²SCAN single point, 2 runs (12 atoms): 14 s (3×3×3 k-mesh) and 15 s (100 k-points) on 4 vCPUs (AMD EPYC).", "r²SCAN single point with band energies, 2 runs (12 atoms, 3×3×3 k-mesh): 6 s (bands at 38 k-points) and 15 s (bands at 75 k-points) on 16 vCPUs.", "r²SCAN+SOC single point with band energies (12 atoms, 3×3×3 k-mesh, with a search for the band edges over many further k-points): 10 min on 16 vCPUs (Intel Xeon).", "Together these used 2.8 vCPU-hours."]}}